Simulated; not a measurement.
{"formula": "HgIn2S4", "space_group": "Fd-3m", "property": "relaxed structure and ground state", "method": {"name": "BLYP", "program": "dft", "in_general": "The crystal is relaxed with density functional theory in a plane-wave PAW code, using BLYP, a GGA functional, with spin. DFT starts from a learned potential's guess (PET-MAD or PET-OMat) where that lies near the starting structure, and from the starting structure too where the guess goes far. A few collinear magnetic orders are tried wherever a moment survives, and the relaxation keeps the starting symmetry unless such an order lowers it. All this is at 0 K, for perfectly ordered crystals, without zero-point energy, spin–orbit coupling, a Hubbard U or long-range dispersion forces."}, "values": {"volume_Å3_per_atom": 25.71, "density_g_per_cm3": 5.15, "formation_energy_eV_per_atom": -0.394, "band_gap_eV": 0.0, "magnetic_order": "none"}, "structure": {"origin_choice": 2, "cell": {"a": 11.291}, "sites": [["Hg", "8a", 0.125, 0.125, 0.125], ["In", "16d", 0.5, 0.5, 0.5], ["S", "32e", 0.261, 0.261, 0.261]], "relaxed_in": "BLYP", "starting_structure": "a measured one from the Crystallography Open Database", "before_relaxation": {"space_group": "Fd-3m", "origin_choice": 2, "cell": {"a": 10.812}, "sites": [["Hg", "8a", 0.125, 0.125, 0.125], ["In", "16d", 0.5, 0.5, 0.5], ["S", "32e", 0.263, 0.263, 0.263]]}}, "measured": ["Measured at an unlisted temperature: a = 10.812 Å (Hahn and Klingler, Zeitschrift für anorganische und allgemeine Chemie, 1950; COD 9012324). The relaxed volume is 13.9% larger. In the measured cell, the relaxed fractional coordinates put every atom within 0.04 Å of its measured place."], "notes_on_the_results": {"notes": ["Relaxed HgIn₂S₄: space group Fd-3m, 14 atoms in the primitive cell, 25.71 Å³ per atom, 5.15 g/cm³", "Neighbours: Hg has 4 S at 2.66 Å [HgS₄ tetrahedron]. In has 6 S at 2.70 Å [InS₆ octahedron, angles 85 to 95°]. S has 1 Hg at 2.66 Å and 3 In at 2.70 Å. The shortest In–In distance is 3.99 Å.", "Formation energy: −0.394 eV per atom, from solid Hg (space group R-3m), tetragonal In (space group I4/mmm) and orthorhombic S₈ (space group Fddd).", "Magnetism: no moments. No lower state came from starting with parallel spins.", "Band gap (BLYP): none, as the valence and conduction bands overlap, by at least 0.08 eV. The density of states at the Fermi level, averaged over about 0.1 eV, is under 0.02 per eV per atom."]}, "run_times": {"this_calculation": ["BLYP single point, 5 runs (14 atoms): from 9 s (3×3×3 k-mesh, spin-polarised) to 14 s (7×7×7 k-mesh) on 4 vCPUs (Intel Xeon), summing to 57 s.", "BLYP relaxation, 2 runs (14 atoms): 12 s (5×5×5 k-mesh, 3 steps) and 15 s (4×4×4 k-mesh, 5 steps) on 4 vCPUs (Intel Xeon).", "BLYP single point with band energies, 2 runs (14 atoms, 5×5×5 k-mesh): 10 s (bands at 9 k-points) and 21 s (bands at 47 k-points) on 4 vCPUs (Intel Xeon).", "BLYP single point with band energies (14 atoms, 5×5×5 k-mesh, bands at 97 k-points): 7 s on 16 vCPUs (Intel Xeon).", "Together these used 9.5 vCPU-minutes."]}}